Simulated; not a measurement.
{"material": "amorphous HfSiO₄", "defect": "interstitial B", "method": "These results are calculated by density functional theory, in the hybrid HSE06 unless a key names another functional. The film is modelled by 6 periodic cells, with no surface, which were chosen from 8 for a low energy, a wide gap and few dangling bonds. First the learned potential PET-MAD-S 1.6 quenched them from the melt at about 70 K/ps, with springs to keep hot anions from pairing. r²SCAN then aged each by keeping whichever of over 100 local disturbances lowered it, and r²SCAN+rVV10 relaxed it to zero stress. Plain r²SCAN then relaxed its atoms once more. Each site is a random hollow of a cell. The film only relaxes about the defect, and isn't melted or annealed with it, so an impurity that was there during growth may be bonded otherwise. The search can move the defect by a bond or more, and to another place at each charge. Our plane-wave PAW DFT code relaxed each charge at fixed volume and spin, first in r²SCAN (500 eV) from distorted starts and from the neighbouring charges' structures, and then in HSE06 (450 eV) from the best of those, at Γ. Spin–orbit coupling and zero-point motion are left out. Charged cells have Kumagai and Oba's correction, and vertical levels that of Gake et al., both in our own code, with the film's dielectric constants from perturbation theory in r²SCAN, at Γ in one to three of its cells.", "known_error": "In our tests, mostly on vacancies, H and main-group guests in oxides and nitrides, a site's thermodynamic level in HSE06 moved by 0.05 eV in VASP at the same structures (root mean square), by 0.2 in a cell four times as large, and by 0.2 with 60% more starts, which moved a mean of six sites by 0.1. Most hardly moved, and a few by 1 eV or more. Those starts moved HSE06's vertical levels by 0.4 eV, and formation energies in both HSE06 and r²SCAN by 0.2, apart from two sites in Si₃N₄. Where we compared them, HSE06's gaps of such cells lay from about 1.5 eV under measured ones (SiO₂ and AlN) to about 1 over (Nb₂O₅), so whether a level near an edge is in a real film's gap isn't settled.", "check_against_measurements": "In HSE06, eleven vertical levels in amorphous oxides were 0.9 eV from measured absorption, photoemission and detrapping energies (root mean square), which misses our bar of 0.6, though an absorption also has the attraction that these leave out. The error in a change was 1.2 eV, against 2.1 for predicting none. HSE06's thermodynamic levels in two silicate glasses failed against redox potentials in melts: under 80% of pairs were in order, and changes were worse than predicting none. A melt compensates each charge and these cells don't, and the errors follow the defect's charge, by about 1 eV for each unit.", "definitions": "A level is the Fermi level at which two relaxed charges are equal in energy, whatever barrier lies between them. A vertical level keeps the atoms of its first charge, and has no attraction between electron and hole. Each method's edges are its own highest filled and lowest empty levels of the same cell with nothing added. They can be tail states, and they and the film's own traps can lie on the miscoordinated atoms that a fast quench leaves. U is the level at which a charge gains an electron less that at which it loses one. It is given only at sites where every carrier is on or beside the defect, and the spin on the B changes in both steps with no bond between anions made or broken, so its mean needn't be the difference of the mean levels. A carrier counts as spread if under about half of it lies in a sphere of 15 atoms' volume. So small a cell can't hold a shallow, hydrogen-like state. A state with no unpaired electron is spin-restricted. Each method has its own state of each charge, which is the lowest that it found, except that one with a spread carrier has to be 0.7 eV lower to count, and one with a carrier trapped elsewhere 0.5 eV. Charges that weren't tried can be lower, as the film itself can trap further carriers. A bond is any contact within 0.45 Å of the covalent radii's sum that no third atom bridges at over 80°. Formation energies have the Fermi level at the method's own valence edge, and exchange atoms with α-rhombohedral B. They leave out what the glass itself gained, where undoing the defect shows a gain. If the B held all the change, its formal valence would be the charge. An atom's spin or share is that in its Voronoi cell.", "charges_tried": ["+3", "+2", "+1"], "site": "2 of 6", "place_angstrom": [1.42, 3.86, 10.21], "the_host_cells_atoms_by_number_of_bonds_in_r2scan": {"Hf": {"5": 3, "6": 8, "7": 5, "8": 2}, "O": {"2": 35, "3": 32, "4": 5}, "Si": {"4": 18}}, "structure_before_relaxing_made_from_the_r2scan_host": {"lattice_angstrom": [[11.216, -0.168, -0.146], [-0.168, 11.274, -0.493], [-0.139, -0.49, 11.715]], "positions_angstrom": {"Hf1": [1.93, 1.25, 8.39], "Hf2": [2.91, 9.06, 1.54], "Hf3": [10.09, 8.39, 4.92], "Hf4": [0.16, 4.84, 1.02], "Hf5": [9.53, 5.81, 10.0], "Hf6": [2.87, 10.13, 9.76], "Hf7": [6.29, 4.38, 2.33], "Hf8": [3.73, 6.86, 9.02], "Hf9": [10.75, 9.46, 1.72], "Hf10": [5.75, 0.67, 1.84], "Hf11": [1.45, 8.65, 7.02], "Hf12": [9.83, 2.53, 3.53], "Hf13": [9.43, 9.12, 8.58], "Hf14": [6.83, 5.53, 8.17], "Hf15": [1.08, 7.36, 10.75], "Hf16": [6.08, 7.21, 0.32], "Hf17": [0.97, 0.13, 5.03], "Hf18": [6.47, 8.53, 9.3], "O19": [9.74, 5.62, 2.14], "O20": [7.27, 0.01, 6.18], "O21": [1.06, 9.47, 5.3], "O22": [1.35, 10.7, 2.19], "O23": [5.61, 6.73, 10.04], "O24": [9.31, 8.12, 2.23], "O25": [11.22, 6.27, -0.28], "O26": [7.49, 9.39, 7.6], "O27": [4.58, 8.04, 1.12], "O28": [2.6, 1.83, 1.89], "O29": [9.45, 2.21, 8.17], "O30": [4.78, 4.81, 3.42], "O31": [7.71, 4.03, 3.76], "O32": [6.89, 4.81, 6.34], "O33": [3.09, 2.79, 7.92], "O34": [0.94, 1.02, 6.74], "O35": [7.64, 3.45, 0.33], "O36": [2.51, 5.75, 4.5], "O37": [10.19, -0.3, 8.95], "O38": [7.93, 9.89, 9.94], "O39": [8.47, 1.25, 4.09], "O40": [7.17, 4.47, 9.86], "O41": [9.7, 3.88, 11.03], "O42": [3.83, 0.64, 9.33], "O43": [7.16, 6.43, 2.04], "O44": [5.62, 9.14, 5.75], "O45": [0.48, 1.97, 9.48], "O46": [6.55, 2.37, 5.43], "O47": [9.89, 2.95, 1.48], "O48": [4.76, 4.96, 8.35], "O49": [11.25, 4.01, 7.08], "O50": [0.69, 6.78, 6.68], "O51": [2.0, 0.77, -0.49], "O52": [8.05, 7.11, 8.97], "O53": [5.71, 2.35, 10.27], "O54": [11.26, 1.35, 3.76], "O55": [1.95, -0.84, 8.53], "O56": [7.51, 0.28, 1.08], "O57": [3.42, 7.96, 6.87], "O58": [9.55, 10.2, 0.39], "O59": [0.28, 7.05, 3.86], "O60": [8.51, 6.8, -0.02], "O61": [8.97, 4.82, 8.13], "O62": [2.76, 0.8, 4.42], "O63": [4.92, 6.66, 5.15], "O64": [4.0, 4.26, 5.93], "O65": [10.4, 7.92, 9.88], "O66": [4.52, 8.95, 9.31], "O67": [2.79, 6.28, 10.58], "O68": [2.41, 8.95, 11.32], "O69": [0.91, 8.43, 1.08], "O70": [9.02, 3.35, 5.86], "O71": [3.8, 10.9, 1.83], "O72": [0.2, 5.91, 9.16], "O73": [5.77, 7.29, 7.58], "O74": [6.1, 0.27, 3.76], "O75": [1.98, 8.13, 9.0], "O76": [10.45, 9.96, 3.64], "O77": [1.57, 5.7, 2.08], "O78": [9.32, 1.36, 10.7], "O79": [4.89, 0.57, -0.14], "O80": [2.42, 5.34, 7.86], "O81": [9.3, 6.49, 4.73], "O82": [10.82, 4.25, 3.93], "O83": [3.54, 2.85, -0.38], "O84": [6.97, 9.04, -0.13], "O85": [8.25, 8.99, 5.14], "O86": [5.72, 2.57, 1.97], "O87": [-0.79, 8.85, 7.06], "O88": [5.74, 5.06, 0.31], "O89": [2.63, 7.98, 3.17], "O90": [1.11, 3.29, 0.37], "Si91": [7.08, 0.92, 4.85], "Si92": [2.23, 2.15, 0.32], "Si93": [10.29, 5.73, 3.76], "Si94": [9.19, 3.06, 0.0], "Si95": [7.47, 3.69, 5.36], "Si96": [4.91, 7.8, 6.26], "Si97": [8.21, -0.95, 0.35], "Si98": [8.7, 6.79, 1.59], "Si99": [3.6, 4.21, 7.48], "Si100": [6.42, 3.61, 10.97], "Si101": [4.05, 5.35, 4.75], "Si102": [7.13, 9.71, 6.02], "Si103": [10.17, 1.27, 9.29], "Si104": [1.81, 6.64, 3.36], "Si105": [4.61, 1.87, -1.09], "Si106": [2.7, 0.56, 2.85], "Si107": [0.77, 5.55, 7.69], "Si108": [9.69, 3.58, 7.34], "B109": [1.42, 3.86, 10.21]}}, "gap_in_hse06_ev": 6.01, "gap_in_r2scan_ev": 4.84, "levels": [{"charges": "+3/+2", "above_valence_edge_in_hse06_ev": 3.88, "below_conduction_edge_in_hse06_ev": 2.13, "above_valence_edge_in_r2scan_ev": 2.96}, {"charges": "+2/+1", "above_valence_edge_in_hse06_ev": 1.86, "below_conduction_edge_in_hse06_ev": 4.14, "above_valence_edge_in_r2scan_ev": 1.15}, {"charges": "+3/+1", "above_valence_edge_in_hse06_ev": 2.87, "below_conduction_edge_in_hse06_ev": 3.14, "above_valence_edge_in_r2scan_ev": 2.06}], "vertical_levels": [{"from_charge": "+2", "to_charge": "+3", "above_valence_edge_in_hse06_ev": 1.42, "below_conduction_edge_in_hse06_ev": 4.59}, {"from_charge": "+1", "to_charge": "+2", "above_valence_edge_in_hse06_ev": -0.64, "below_conduction_edge_in_hse06_ev": 6.65, "notes_on_hse06": ["Here it lies within the valence band."]}], "u_by_charge_in_hse06_ev": {"+2": -2.02}, "states_in_hse06": [{"charge": "+3", "unpaired_electrons": 0, "lowest_of_the_charges_tried_at_fermi_levels": "below 2.87 eV", "formation_energy_in_r2scan_ev": -5.34, "correction_included_in_hse06_ev": 1.91, "bonds_of_the_added_B": "O at 1.35, O at 1.37, O at 1.39 Å", "other_minima": [{"uncorrected_energy_over_this_in_hse06_ev": 0.06, "unpaired_electrons": 0}], "unpaired_electrons_tried_in_either_method": [0], "starts": {"HSE06": 2, "r²SCAN": 11}, "largest_force_ev_per_angstrom": 0.015, "relaxed_positions_of_atoms_that_moved_over_0.15_angstrom": {"Hf1": [1.95, 1.18, 8.58], "Hf4": [0.12, 4.97, 1.3], "Hf5": [9.52, 6.01, 9.91], "O27": [4.53, 8.19, 1.06], "O28": [2.31, 1.89, 1.77], "O29": [9.3, 2.26, 8.05], "O33": [2.96, 2.8, 8.1], "O34": [0.99, 0.98, 6.92], "O35": [7.83, 3.65, 0.34], "O41": [10.14, 3.42, 10.97], "O45": [0.15, 2.16, 9.64], "O47": [9.98, 2.78, 1.48], "O51": [1.95, 1.04, -0.84], "O53": [5.88, 2.29, 10.37], "O54": [11.2, 1.39, 3.99], "O62": [2.65, 0.95, 4.37], "O68": [2.28, 9.08, 11.32], "O71": [3.7, 11.08, 1.78], "O78": [9.03, 1.27, 10.61], "O82": [10.91, 4.31, 3.6], "O90": [1.19, 3.46, 0.01], "Si92": [2.34, 2.2, 0.19], "Si94": [9.2, 2.86, 0.07], "Si103": [9.83, 1.25, 9.17], "Si106": [2.57, 0.67, 2.81], "B109": [0.09, 2.93, 10.75]}}, {"charge": "+2", "unpaired_electrons": 1, "carriers": "on or beside the defect", "formation_energy_in_r2scan_ev": -2.38, "correction_included_in_hse06_ev": 0.89, "bonds_of_the_added_B": "O at 1.44, O at 1.48, O at 1.52 Å", "atoms_with_most_spin": [{"atom": "B109", "spin": 0.7}], "unpaired_electrons_tried_in_either_method": [1], "starts": {"HSE06": 1, "r²SCAN": 14}, "largest_force_ev_per_angstrom": 0.021, "relaxed_positions_of_atoms_that_moved_over_0.15_angstrom": {"Hf1": [1.91, 1.21, 8.57], "Hf4": [0.16, 4.97, 1.17], "Hf5": [9.52, 5.98, 9.91], "O28": [2.35, 1.83, 1.79], "O29": [9.32, 2.24, 8.09], "O33": [2.97, 2.8, 8.06], "O34": [0.97, 1.0, 6.9], "O35": [7.84, 3.63, 0.31], "O41": [10.11, 3.52, 10.88], "O45": [0.2, 2.12, 9.62], "O51": [1.95, 0.95, -0.81], "O53": [5.83, 2.29, 10.4], "O54": [11.2, 1.36, 3.91], "O62": [2.66, 0.92, 4.39], "O68": [2.31, 9.07, 11.32], "O78": [9.1, 1.26, 10.65], "O82": [10.89, 4.28, 3.75], "O90": [1.08, 3.33, 0.1], "Si103": [9.91, 1.25, 9.22], "B109": [0.26, 3.22, 10.56]}}, {"charge": "+1", "unpaired_electrons": 0, "carriers": "on or beside the defect", "lowest_of_the_charges_tried_at_fermi_levels": "above 2.87 eV", "formation_energy_in_r2scan_ev": -1.23, "correction_included_in_hse06_ev": 0.27, "bonds_of_the_added_B": "O at 1.31, O at 1.47, Si at 1.99 Å", "unpaired_electrons_tried_in_either_method": [0, 2], "starts": {"HSE06": 1, "r²SCAN": 19}, "largest_force_ev_per_angstrom": 0.019, "relaxed_positions_of_atoms_that_moved_over_0.15_angstrom": {"Hf1": [2.26, 1.27, 8.12], "O27": [4.57, 8.21, 1.13], "O28": [2.26, 1.92, 1.97], "O30": [4.79, 4.97, 3.3], "O33": [3.45, 2.69, 7.52], "O35": [7.58, 3.67, 0.46], "O37": [10.25, -0.24, 9.17], "O45": [1.4, 2.47, 9.42], "O55": [2.16, -0.81, 8.42], "O63": [4.96, 6.84, 5.03], "O64": [4.14, 4.44, 5.81], "O71": [3.68, 11.08, 1.82], "O78": [8.83, 1.38, 10.73], "O83": [3.59, 2.8, -0.15], "O90": [0.98, 3.14, -0.02], "Si94": [9.04, 3.1, 0.04], "Si99": [3.7, 4.24, 7.34], "Si101": [4.1, 5.52, 4.64], "Si103": [9.99, 1.31, 9.54], "Si106": [2.56, 0.65, 2.91], "B109": [0.47, 2.29, 10.33]}}]}